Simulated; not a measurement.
{"formula": "Ba3Tm2O5Cl2", "space_group": "I4/mmm", "property": "infrared spectrum", "method": {"name": "r²SCAN, from the harmonic vibrations at Γ and the Born charges", "program": "our DFT code", "known_error": "In our tests of r²SCAN on 200 measured infrared and Raman lines of 41 crystals, half of the frequencies were within 1.6% and nine in ten within 7%, soft ones worst, but no intensity was compared with a measurement; none of those tests used our PAW files with 4f in the core."}, "notes": ["By symmetry, the optical modes are 4A1g + B1g + 5Eg, seen in Raman spectra alone; 5A2u + 6Eu, seen in infrared spectra alone; and B2u, seen in neither.", "Only a few kinds of bond are examined in naming a mode's motion, so it may also stretch others.", "The lines are at their harmonic, transverse frequencies. Stability away from Γ wasn't calculated. Intensities are areas, averaged over directions and for a mole of the formula as it's written. A relative one has the largest as 100, and is null where symmetry forbids the line. Brackets give the direction of the field that is absorbed. Only the main shares of the kinetic energy are given.", "The remaining notes are on the crystal's structure and ground state.", "Tm is calculated as trivalent, with its 4f electrons held in the core, so their moment and levels are left out. Its PAW file is pslibrary's, regenerated with an added f projector that was set by agreement with VASP.", "Tm's empty 4f level may really lie below the conduction band, and narrow the gap.", "The gap in r²SCAN is usually too narrow, unless a real 4f level lies inside it."], "caution": "Some of these results are doubtful; see the notes after them.", "structure": {"cell": {"a": 4.365, "c": 24.783}, "sites": [["Ba", "2a", 0, 0, 0], ["Ba", "4e", 0, 0, 0.1609], ["Tm", "4e", 0, 0, 0.4159], ["O", "2b", 0, 0, 0.5], ["O", "8g", 0, 0.5, 0.0949], ["Cl", "4e", 0, 0, 0.2958]], "relaxed_in": "r²SCAN", "starting_structure": "a calculated one from the Open Quantum Materials Database"}, "values": {"infrared_active_lines": 11, "strongest_line_cm-1": 230, "its_intensity_km_per_mol": 2578, "total_intensity_km_per_mol": 7211, "highest_polar_longitudinal_frequency_cm-1": 739, "lines": [{"frequency_cm-1": 18, "symmetry": "Eu (⊥ c)", "relative_intensity": 14, "raman_active": false, "kinetic_energy": "Ba 85%"}, {"frequency_cm-1": 48, "symmetry": "Eg", "relative_intensity": null, "raman_active": true, "kinetic_energy": "Ba 50%, Tm 34%"}, {"frequency_cm-1": 81, "symmetry": "A2u (∥ c)", "relative_intensity": 9, "raman_active": false, "kinetic_energy": "Ba 72%, Cl 15%"}, {"frequency_cm-1": 97, "symmetry": "A1g", "relative_intensity": null, "raman_active": true, "kinetic_energy": "Ba 76%"}, {"frequency_cm-1": 104, "symmetry": "Eu (⊥ c)", "relative_intensity": 4, "raman_active": false, "kinetic_energy": "Ba 36%, Tm 34%, Cl 17%"}, {"frequency_cm-1": 117, "symmetry": "Eg", "relative_intensity": null, "raman_active": true, "kinetic_energy": "Tm 52%, Ba 35%"}, {"frequency_cm-1": 118, "symmetry": "A2u (∥ c)", "relative_intensity": 0, "raman_active": false, "kinetic_energy": "Ba 48%, Tm 43%"}, {"frequency_cm-1": 140, "symmetry": "Eu (⊥ c)", "relative_intensity": 15, "raman_active": false, "kinetic_energy": "Cl 73%, Ba 26%"}, {"frequency_cm-1": 152, "symmetry": "Eg", "relative_intensity": null, "raman_active": true, "kinetic_energy": "Cl 85%"}, {"frequency_cm-1": 163, "symmetry": "A2u (∥ c)", "relative_intensity": 12, "raman_active": false, "kinetic_energy": "Cl 62%, Ba 33%"}, {"frequency_cm-1": 167, "symmetry": "A1g", "relative_intensity": null, "raman_active": true, "kinetic_energy": "Tm 79%, Ba 16%"}, {"frequency_cm-1": 179, "symmetry": "Eu (⊥ c)", "relative_intensity": 1, "raman_active": false, "kinetic_energy": "O 86%"}, {"frequency_cm-1": 185, "symmetry": "A1g", "relative_intensity": null, "raman_active": true, "kinetic_energy": "Cl 95%"}, {"frequency_cm-1": 191, "symmetry": "B2u", "relative_intensity": null, "raman_active": false, "kinetic_energy": "O 100%"}, {"frequency_cm-1": 204, "symmetry": "B1g", "relative_intensity": null, "raman_active": true, "kinetic_energy": "O 100%"}, {"frequency_cm-1": 230, "symmetry": "Eu (⊥ c)", "relative_intensity": 100, "raman_active": false, "kinetic_energy": "O 83%"}, {"frequency_cm-1": 231, "symmetry": "Eg", "relative_intensity": null, "raman_active": true, "kinetic_energy": "O 88%"}, {"frequency_cm-1": 315, "symmetry": "A2u (∥ c)", "relative_intensity": 26, "raman_active": false, "kinetic_energy": "O 86%"}, {"frequency_cm-1": 393, "symmetry": "A1g", "relative_intensity": null, "raman_active": true, "kinetic_energy": "O 87%"}, {"frequency_cm-1": 465, "symmetry": "Eg", "relative_intensity": null, "raman_active": true, "kinetic_energy": "O 97%", "motion": "stretches Tm–O"}, {"frequency_cm-1": 466, "symmetry": "Eu (⊥ c)", "relative_intensity": 71, "raman_active": false, "kinetic_energy": "O 97%", "motion": "stretches Tm–O"}, {"frequency_cm-1": 705, "symmetry": "A2u (∥ c)", "relative_intensity": 27, "raman_active": false, "kinetic_energy": "O 96%", "motion": "stretches Tm–O"}]}, "ground_state": {"method": "r²SCAN", "program": "our DFT code", "energy_above_hull_meV_per_atom": 0, "magnetic_order_without_4f_moments": "none"}, "notes_on_the_results": {"notes": ["The Born charges, as means over directions and each element's atoms, are 2.62 for Ba, 3.61 for Tm, −2.48 for O and −1.35 for Cl. A line's dipole needn't follow from the mean Born charges, since their principal values run from −3.39 to −1.82 for O.", "The polar mode at 18 cm⁻¹ is so soft that a small error in the forces would move it far.", "The lowest vibration at Γ, at 18 cm⁻¹, is too near zero to tell whether the crystal would distort."]}, "run_times": {"this_property": ["Our DFT code, r²SCAN DFPT Γ-point phonons, permittivity and Born charges with their ground state (12 atoms, 49 k-points, 128-point k-mesh for the field's response in a reduced basis, 320-point k-mesh for the sum of the electric susceptibility): 3.0 min on 16 vCPUs (AMD EPYC)."]}}